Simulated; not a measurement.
{"formula": "Ho2O2(CN2)", "space_group": "P-3m1", "property": "Bader charges", "method": {"name": "r²SCAN, with Bader's analysis of the density", "program": "our DFT code", "known_error": "In our tests on ten compounds of lanthanides with 4f in the core, our DFT code's charge on the lanthanide was 0.03 to 0.08 e higher than VASP's, and no other element's differed by more."}, "notes": ["A Bader charge is not an oxidation state: in a salt it's usually smaller, and in an alloy it also counts how the atoms share the space.", "Our own script averages the atoms' charges, and gives any maximum of the density on a bond between two like atoms of a non-metal or metalloid to those atoms.", "The remaining notes are on the crystal's structure and ground state.", "Ho is calculated as trivalent, with its 4f electrons held in the core, so their moment and levels are left out. Its PAW file is pslibrary's, regenerated with an added f projector that was set by agreement with VASP.", "The gap in r²SCAN is usually too narrow, but the 4f levels that are left out, above all Pr's and Tb's, can really lie inside a wide gap, and make the real one narrower still."], "values": {"mean_charges_e": {"Ho": 2.18, "C": 1.76, "O": -1.4, "N": -1.66}, "mean_basin_volumes_Å3": {"Ho": 13.4, "C": 7.4, "O": 13.1, "N": 17.5}}, "structure": {"cell": {"a": 3.679, "c": 8.131}, "sites": [["Ho", "2d", "1/3", "2/3", 0.3233], ["C", "1a", 0, 0, 0], ["O", "2d", "1/3", "2/3", 0.6026], ["N", "2c", 0, 0, 0.1509]], "relaxed_in": "r²SCAN", "starting_structure": "a calculated one from the Materials Project"}, "ground_state": {"method": "r²SCAN", "program": "our DFT code", "energy_above_hull_meV_per_atom": 0, "magnetic_order_without_4f_moments": "none"}, "notes_on_the_results": {"notes": ["The remaining notes are on the crystal's structure and ground state.", "An estimate puts this formula's other structure higher. It rests on a stored DFT result in VASP's r²SCAN, shifted by a fit to the scale of our DFT code's r²SCAN. Only the shift depends on a structure that a learned potential relaxed."]}, "run_times": {"this_property": ["Our DFT code, r²SCAN single point with Bader charges (7 atoms, 500 k-points): 7 s on 4 vCPUs (AMD EPYC)."]}}